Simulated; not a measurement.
{"formula": "GdPSeS3", "space_group": "P2_1/m", "property": "magnetic ordering temperature, exchange couplings and magnons", "method": {"name": "r²SCAN+rVV10 fit to collinear orders' energies, with a classical Monte Carlo", "program": "The DFT code and UppASD 6.0.2", "known_error": "Our tests had too few crystals with such spins to give its error."}, "notes": ["These values belong to the calculated collinear order, which may well not be the real one, and another order would have others.", "The couplings are from the energies of collinear orders, with the relaxed crystal held. 17 runs were made, in cells of up to 24 atoms. The k-meshes have 16 to 36 points.", "The model leaves out anisotropy, which can hold a collinear order against a small gain.", "The Curie–Weiss temperature is much rougher than an ordering temperature, and can have the wrong sign where couplings compete.", "A coupling's neighbours are the number of such pairs that an atom of its first site has, on average.", "With the same couplings, quantum spins S would have mean-field and Curie–Weiss temperatures (S + 1)/S times as large as these classical ones.", "The model leaves out the spins' dipolar energy, which matters where they order at a few kelvin.", "The remaining notes are on the crystal's structure and ground state.", "The gap in r²SCAN+rVV10 is typically 20 to 30% too narrow, by our tests.", "r²SCAN+rVV10 can choose the wrong magnetic order, or give one to a crystal that really has none."], "caution": "Some of these results are doubtful; see the notes after them.", "structure": {"cell": {"a": 6.508, "b": 6.463, "c": 6.866, "beta": 93.36}, "sites": [["Gd", "2e", 0.2073, 0.25, 0.4305], ["P", "2e", 0.7028, 0.25, 0.2892], ["Se", "2e", 0.6343, 0.25, 0.6039], ["S", "2e", 0.4468, 0.25, 0.1136], ["S", "4f", 0.1069, 0.5022, 0.7538]], "relaxed_in": "r²SCAN+rVV10", "starting_structure": "a calculated one from the Open Quantum Materials Database"}, "values": {"neel_temperature_K": null, "mean_field_temperature_K": null, "curie_weiss_temperature_K": -1.3, "model_keeps_the_order": false, "magnon_bandwidth_meV": null, "mean_spins_with_what_they_induce_μB": {"Gd": 7.0}, "chief_couplings": [{"pair": "Gd–Gd", "distance_Å": 4.35, "neighbours": 2, "spins": "opposed", "J_meV": -0.2}, {"pair": "Gd–Gd", "distance_Å": 5.04, "neighbours": 2, "spins": "opposed", "J_meV": 0.02}, {"pair": "Gd–Gd", "distance_Å": 6.46, "neighbours": 2, "spins": "parallel", "J_meV": -0.09}, {"pair": "Gd–Gd", "distance_Å": 6.51, "neighbours": 2, "spins": "parallel", "J_meV": 0.11}, {"pair": "Gd–Gd", "distance_Å": 7.91, "neighbours": 2, "spins": "opposed", "J_meV": -0.01}]}, "ground_state": {"method": "r²SCAN+rVV10", "program": "dft", "energy_above_hull_meV_per_atom": 11, "magnetic_order": "antiferromagnetic", "kind_of_order_is_decided_in_this_method": false}, "notes_on_the_results": {"notes": ["Some of its fitted couplings may be false, so none of these values can be relied on.", "They are fitted to E = −Σ J e·e over pairs of unit vectors, so a positive J favours parallel spins. There are 7 couplings, out to 7.9 Å, which take in those of longer bonds. Of the couplings, 2 are too small to tell from none, and taken as none. The fit misses the energies by 0.01 meV per spin, where those energies span 0.63 meV per spin.", "All of one atom's couplings add up to: Gd +0.42 meV. In such a sum each counts as positive where it favours this order. In the model, parallel spins lie 0.37 meV per spin above this order, with the structure held.", "Cooled in UppASD, the model ends in a spiral or canted state, 0.04 meV per spin below this order. That gain is 14.5% of the cooled state's energy. In that state the Gd–Gd pairs at 4.35 Å that are opposed in this order have a mean cosine of −0.56, and the Gd–Gd pairs at 6.46 Å that are parallel in this order have a mean cosine of −0.38.", "In a classical Monte Carlo (UppASD) the cooled state orders at 0.75 K, against 1.9 K in mean field. Since that state isn't the collinear order that was calculated, neither of its temperatures is given as a value.", "The fit has strong couplings of opposite signs at about 6.5 Å. They may stand in for a longer bond that it lacks, in which case its ordering temperature and magnons may be far off.", "The remaining notes are on the crystal's structure and ground state.", "The crystal's relaxation began in space group P-1 with 12 atoms in the primitive cell, and ended within 0.03 Å of the higher symmetry of space group P2_1/m.", "The magnetic order is undecided, since the lowest states are too close to rank with confidence.", "The gap depends on the order: in r²SCAN+rVV10 and on the same k-points, another state, with a net moment of 7.0 μB per formula unit, has a gap that is 0.14 eV narrower."]}, "run_times": {"this_property": ["r²SCAN+rVV10 single point, 17 runs (spin-polarised): from 9 s (12 atoms, 36 k-points) to 30 s (24 atoms, 3×3×3 k-mesh) on 16 vCPUs, summing to 4.2 min.", "UppASD, classical Heisenberg Monte Carlo temperature scan with the model's ground state (2 spins and 10 couplings per cell, supercells of some thousands of spins): 25 s on 16 vCPUs (Intel Xeon).", "Together these used 74 vCPU-minutes."]}}